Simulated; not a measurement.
{"material": "bilayer Ta₂PdS₆", "family": "van der Waals bilayers", "design": {"layer": "Ta2PdS6"}, "joint": "bilayer Ta₂PdS₆", "method": "Two layers in vacuum, at 0 K, with their atoms and lattice relaxed in r²SCAN+rVV10 (PAW, 500 eV, and 700 eV for the lattice). They are also pressed up to 1.2 Å closer and relaxed again, and the lower minimum is kept. Stiffnesses are those between the layers' centres of mass, with each plane of atoms free to move as a whole, and that for shear is the mean of two directions. The parted layers keep the joint's lattice. Where a crystal has two unlike gaps that alternate, only one is calculated. Band gaps are found on a k-mesh, where any spin–orbit shift is r²SCAN's, and any shift to HSE06 is interpolated from a mesh that may be coarser. Energies and forces have no spin–orbit coupling or dipole correction. No other stacking, magnetic order or charge-density wave is sought.", "check_against_measurements": {"summary": "Against the shear modes of few-layer graphene, hBN and 18 stacks of chalcogenides, measured by Raman scattering or pump and probe, the mean shear stiffness was 38% off in a change between two of them, and it met the check's bar only without Bi₂Te₃ (Zhao et al., 2014), which had been set aside beforehand. It was too low in every case, and by 26 to 62% in the tellurides, among them MnBi₂Te₄ (Bartram et al., 2022), the only magnet or ternary, and one crystal's softer direction was threefold off (Froehlicher et al., 2017). Against breathing modes the normal stiffness was too low in 17 of 20 crystals, and most of its error is from Bi₂Te₃ and MnBi₂Te₄, whose measurements others contradict. The gap was 0.15 Å wider on average than 26 bulk crystals' (Crystallography Open Database), or 0.08 Å without the four whose outermost atoms are pnictogens. The work of separation missed its bar, and at 0.19 J/m² off in a change did no better than predicting none.", "properties": {"shear stiffness": {"bar": "met", "least_change_taken_as_resolved": "40%"}, "normal stiffness": {"bar": "missed, with an error in a change of 76% on all 20 crystals, against a bar of 28%, and 104% for predicting no change", "least_change_taken_as_resolved": "80%"}, "gap between the layers": {"bar": "missed, with an error in a change of 0.33 Å, against a bar of 0.15, and 0.64 for predicting no change", "least_change_taken_as_resolved": "0.35 Å"}}, "failed": {"work of separation": "an error in a change of 0.19 J/m², against a bar of 0.10 and 0.19 for predicting no change"}}, "start": "The layers began as they lie in a library's structure of the crystal, which a learned potential had relaxed. Their gap began at 2.61 Å. Once relaxed, they were pressed 1.2 Å closer and relaxed again, which led to the same energy, within 0.002 J/m².", "spins": "The calculation has no spin polarisation.", "k_mesh": [17, 6], "values": {"normal_stiffness_GPa_per_nm": 63.4, "breathing_mode_per_cm": 31.4, "breathing_mode_share_of_rigid_motion": 0.98, "shear_stiffness_GPa_per_nm": 26.0, "shear_modes_per_cm": [18.4, 21.1], "gap_between_outermost_nuclei_angstrom": 2.273, "nearest_atoms": "S–S", "nearest_distance_angstrom": 3.41, "work_of_separation_J_per_m2": 0.339, "rigid_pull_angstrom_and_J_per_m2": [[-0.3595, 0.0606], [-0.1795, 0.0127], [0.0005, 0.0], [0.1805, 0.0091], [0.3605, 0.0306], [0.5405, 0.058], [0.7205, 0.0874], [0.9005, 0.1162], [1.0805, 0.143]], "one_layer_as_it_lies_in_the_joint": {"method": "HSE06 plus r²SCAN's spin–orbit shift", "band_gap_eV": 0.37}, "bilayer": {"method": "HSE06 plus r²SCAN's spin–orbit shift", "band_gap_eV": 0.36}}, "structure_before_relaxing": {"lattice_angstrom": [[3.3266, 0.0, 0.0], [-1.6633, 9.1383, 0.0], [0.0, 0.0, 25.92]], "symbols": ["Ta", "Ta", "S", "S", "S", "Pd", "S", "S", "S", "Ta", "Ta", "S", "S", "S", "Pd", "S", "S", "S"], "positions_angstrom": [[1.663, 5.365, 9.393], [0.0, 1.73, 10.291], [0.0, 3.688, 8.555], [0.0, 6.133, 11.102], [0.0, 6.637, 8.028], [0.0, 8.117, 9.842], [1.663, 3.407, 11.128], [1.663, 0.962, 8.581], [1.663, 0.458, 11.656], [0.0, 6.387, 15.629], [1.663, 2.752, 16.527], [1.663, 4.709, 14.792], [1.663, 7.155, 17.339], [1.663, 7.659, 14.264], [0.0, 0.0, 16.078], [0.0, 4.429, 17.365], [0.0, 1.984, 14.818], [0.0, 1.479, 17.892]], "layer": [0, 0, 0, 0, 0, 0, 0, 0, 0, 1, 1, 1, 1, 1, 1, 1, 1, 1]}, "structure": {"lattice_angstrom": [[3.2755, 0.0, 0.0], [-1.6377, 9.1275, 0.0], [0.0, 0.0, 25.92]], "symbols": ["Ta", "Ta", "S", "S", "S", "Pd", "S", "S", "S", "Ta", "Ta", "S", "S", "S", "Pd", "S", "S", "S"], "positions_angstrom": [[1.638, 5.346, 9.568], [0.0, 1.735, 10.463], [0.0, 3.68, 8.726], [0.0, 6.123, 11.278], [0.0, 6.63, 8.213], [0.0, 8.103, 10.026], [1.638, 3.401, 11.303], [1.638, 0.945, 8.76], [1.638, 0.462, 11.823], [0.0, 6.372, 15.456], [1.638, 2.761, 16.352], [1.638, 4.706, 14.616], [1.638, 7.162, 17.159], [1.638, 7.645, 14.096], [0.0, 0.004, 15.893], [0.0, 4.427, 17.194], [0.0, 1.984, 14.642], [0.0, 1.477, 17.707]], "layer": [0, 0, 0, 0, 0, 0, 0, 0, 0, 1, 1, 1, 1, 1, 1, 1, 1, 1]}, "run_times": ["r²SCAN+rVV10 relaxation of the lattice in the DFT code, 2 runs (18 atoms): 249 to 330 s each on 16 vCPUs (AMD EPYC).", "r²SCAN+rVV10 relaxation, 3 runs (9 to 18 atoms): 20 to 90 s each on 16 vCPUs (AMD EPYC).", "r²SCAN+rVV10 single points, 12 runs (18 atoms): 39 to 600 s each on 16 vCPUs (AMD EPYC).", "r²SCAN+rVV10 band edges, 4 runs (9 to 18 atoms): 18 to 29 s each on 16 vCPUs (AMD EPYC).", "r²SCAN spin–orbit band edges (9 atoms): 151 s on 16 vCPUs (AMD EPYC).", "HSE06 band edges, 2 runs (9 to 18 atoms): 276 to 1,060 s each on 16 vCPUs (AMD EPYC).", "r²SCAN spin–orbit band edges (18 atoms): 93 s on 60 vCPUs (AMD EPYC)."]}